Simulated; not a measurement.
{"formula": "CaLaFeMoO6", "space_group": "Pc", "property": "dielectric response", "method": {"name": "r²SCAN+U (U = 2.5 eV on Fe and 2.7 eV on Mo) finite displacements for the vibrations and the Born charges, by forces and Berry phases, and HSE06 perturbation theory for the electronic permittivity, at 0 K, in its magnetic order", "program": "dft", "known_error": "In our tests of this method on magnetic insulators in which HSE06 gave a value, most of them with a U, the electronic permittivity was typically 5% from the measured one (12 crystals, whose mean errors reached 10%), and the static one typically 7% (15, many measured at room temperature, whose mean errors reached 21%), but no tested crystal had a moment on a 4d or 5d metal."}, "notes": ["Perturbation theory here doesn't take r²SCAN with spin, so the electronic permittivity is HSE06's, on the same structure.", "The indices and the reflectance, at normal incidence, hold well below the gap and above the vibrations, and the polarisability is by Clausius and Mossotti's relation. A single permittivity is a mean over directions, and the single index and the reflectance follow from the mean electronic permittivity. The principal indices are listed lowest first, and the birefringence is their spread.", "Tensors have x along a and y in the plane of a and b, and a Born tensor is that of the atom at its site's listed position, with a row for each direction of the field. An element's sites are numbered in the structure's order.", "The listed frequencies are harmonic, at Γ and transverse, with each degenerate set given once. Stability away from Γ wasn't calculated.", "The static permittivity is for a cell that keeps its shape, so it leaves out any part from a piezoelectric strain.", "The remaining notes are on the crystal's structure and ground state.", "The gap in r²SCAN+U may be too narrow, but a U on Mo or W can also open a gap in a crystal that is really a metal.", "r²SCAN+U can choose the wrong magnetic order, or give one to a crystal that really has none."], "caution": "Some of these results are doubtful; see the notes after them.", "structure": {"cell": {"a": 5.534, "b": 5.641, "c": 9.513, "beta": 124.9}, "sites": [["Ca", "2a", 0, 0.2004, 0], ["La", "2a", 0.4712, 0.2892, 0.4962], ["Fe", "2a", 0.2345, 0.2504, 0.7492], ["Mo", "2a", 0.7338, 0.2493, 0.2478], ["O", "2a", 0.0776, 0.0343, 0.2958], ["O", "2a", 0.3837, 0.4596, 0.1993], ["O", "2a", 0.4875, 0.0373, 0.7067], ["O", "2a", 0.578, 0.2699, 1.0005], ["O", "2a", 0.9038, 0.2242, 0.498], ["O", "2a", 0.9796, 0.4588, 0.7949]], "relaxed_in": "r²SCAN+U (U = 2.5 eV on Fe and 2.7 eV on Mo)", "starting_structure": "a calculated one from the Materials Project"}, "values": {"static_permittivity": 30.8, "electronic_permittivity": 6.64, "ionic_permittivity": 24.1, "refractive_index": 2.58, "principal_refractive_indices": [2.507, 2.55, 2.67], "birefringence": 0.163, "reflectance_below_the_gap": 0.194, "electronic_polarisability_Å3_per_formula_unit": 19.0, "static_permittivity_tensor": [[27.2, 0, 0.1], [0, 30.8, 0], [0.1, 0, 34.3]], "electronic_permittivity_tensor": [[6.29, 0, 0.04], [0, 6.5, 0], [0.04, 0, 7.13]], "born_charges_e": [{"site": "Ca", "mean": 2.49, "tensor": [[2.5, 0.02, 0.03], [0.23, 2.53, 0.07], [-0.04, 0.09, 2.44]]}, {"site": "La", "mean": 4.31, "tensor": [[4.37, 0.09, 0.08], [0.56, 4.31, 0.07], [-0.06, 0.17, 4.25]]}, {"site": "Fe", "mean": 4.84, "tensor": [[4.66, 0.54, -0.61], [-0.26, 4.96, -0.04], [0.54, 0.04, 4.91]]}, {"site": "Mo", "mean": 4.79, "tensor": [[4.14, 1.16, -0.02], [0.93, 4.88, 0.17], [-0.12, -0.01, 5.34]]}, {"site": "O1", "mean": -2.69, "tensor": [[-2.95, 1.01, -0.1], [0.76, -3.18, -0.43], [-0.41, -0.32, -1.95]]}, {"site": "O2", "mean": -2.58, "tensor": [[-2.89, 1.02, 0.35], [0.78, -2.89, 0.06], [0.06, 0.2, -1.96]]}, {"site": "O3", "mean": -2.87, "tensor": [[-2.79, 1.21, 0.07], [1.16, -3.55, 0.5], [0.1, 0.54, -2.27]]}, {"site": "O4", "mean": -2.73, "tensor": [[-1.77, -0.04, 0.25], [0.02, -2.13, -0.08], [0.09, 0.16, -4.28]]}, {"site": "O5", "mean": -2.81, "tensor": [[-2.46, -0.02, 0.23], [-0.01, -1.69, -0.03], [0.12, 0.05, -4.3]]}, {"site": "O6", "mean": -2.75, "tensor": [[-2.82, 1.16, -0.29], [1.13, -3.24, -0.01], [-0.28, 0.05, -2.19]]}], "infrared_active_frequencies_cm-1": [92, 94, 102, 134, 138, 142, 148, 158, 160, 161, 164, 170, 173, 178, 193, 198, 218, 227, 227, 235, 242, 247, 253, 262, 274, 281, 283, 288, 297, 304, 312, 321, 321, 332, 340, 347, 353, 364, 391, 391, 403, 410, 417, 434, 461, 507, 520, 520, 522, 533, 535, 545, 551, 554, 659, 670, 710], "permittivity_that_each_adds": [0.01, 0.32, 0.03, 1.77, 0.34, 0.62, 0.98, 1.47, 0.13, 0.08, 1.72, 0.09, 1.49, 0.06, 0.06, 0.12, 0.27, 0.52, 1.9, 0.41, 1.35, 0.63, 3.09, 0.75, 0.12, 0.6, 0.0, 0.07, 0.0, 0.06, 0.59, 0.03, 0.32, 0.0, 1.05, 0.51, 0.01, 0.7, 0.02, 0.05, 0.01, 0.02, 0.06, 0.0, 0.02, 0.01, 0.17, 0.0, 0.51, 0.33, 0.0, 0.53, 0.12, 0.0, 0.0, 0.0, 0.0], "other_optical_frequencies_cm-1": [], "highest_polar_longitudinal_frequency_cm-1": 710}, "ground_state": {"method": "r²SCAN+U", "program": "dft", "energy_above_hull_meV_per_atom": 17, "magnetic_order": "ferrimagnetic"}, "notes_on_the_results": {"notes": ["Of the 24.1 that the ions add to the mean permittivity, 3.09 comes from the vibration at 253 cm⁻¹ (kinetic energy 46% Fe and 41% O). The lowest vibration that adds 0.1 or more is at 94 cm⁻¹ (85% La), and adds 0.32. The polar vibrations' mean frequency, weighted by what each adds and taken over inverse squares, is 197 cm⁻¹.", "The lowest optical vibration's kinetic energy is 58% La, 17% Mo, 13% O and 11% Ca, and the highest one's 100% O.", "Where the gap without exact exchange is narrow or closed, as it is here, HSE06's electronic permittivity can be far off.", "For comparison, the crystal was relaxed again and calculated wholly in PBEsol, with a U of 3.5 eV on Fe and 4.38 eV on Mo. Its volume there is 1.4% smaller. Its gap on the k-mesh is then 0.85 eV. That gives a mean electronic permittivity of 7.83 and a static one of 32.9, with the lowest vibration at 88 cm⁻¹. That relaxation, and any run in PBEsol with phonons or Berry phases, count in this record's times, but not in its values."]}, "run_times": {"this_property": ["r²SCAN+U finite-difference Γ-point phonons with their ground state (20 atoms, 96 k-points, spin-polarised): 58 s on one H100 GPU.", "r²SCAN+U single point with Berry-phase polarisation, 20 runs (20 atoms, 245 k-points, spin-polarised): 1.8 to 9.1 min each on 4 vCPUs, summing to 1.7 h.", "r²SCAN+U single point with Berry-phase polarisation, 17 runs (20 atoms, 245 k-points, spin-polarised): 6 to 7 s each on one H100 GPU, summing to 1.8 min.", "r²SCAN+U single point with Berry-phase polarisation, 24 runs (20 atoms, 245 k-points, spin-polarised): 52 s to 2.8 min each on 16 vCPUs, summing to 37 min.", "HSE06 single point (20 atoms, 36 k-points, spin-polarised): 7.6 min on 16 vCPUs (Intel Xeon).", "HSE06 DFPT permittivity and Born charges with their ground state (20 atoms, 36 k-points, further k-points of its own for the field's response, spin-polarised): 10 min on 32 vCPUs (AMD EPYC).", "PBEsol+U single point, 6 runs (20 atoms, spin-polarised): from 10 s (24 k-points, light settings) to 1.9 min (192 k-points) on 4 vCPUs, summing to 4.5 min.", "PBEsol+U search for the lowest filling of the orbitals, 2 runs (20 atoms, 12 k-points, spin-polarised, light settings): 27 to 60 s each on 4 vCPUs.", "PBEsol+U relaxation (20 atoms, 72 k-points, spin-polarised, 7 steps): 69 s on 4 vCPUs (Intel Xeon 6975P-C).", "PBEsol+U single point with band energies, 3 runs (20 atoms, 160 k-points, spin-polarised): from 54 s (bands at 17 k-points) to 2.2 min (bands at 164 k-points) on 4 vCPUs, summing to 5.4 min.", "PBEsol+U DFPT Γ-point phonons, permittivity and Born charges with their ground state (20 atoms, 96 k-points, further k-points of its own for the field's response, spin-polarised): 7.2 min on 16 vCPUs (AMD EPYC).", "Together these used 27 vCPU-hours and 2.8 min of an H100."]}}